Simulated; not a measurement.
{"formula": "Sr3In2P4", "space_group": "Pnnm", "property": "Seebeck coefficient against doping and temperature", "of": {"carriers": "holes"}, "method": {"name": "Boltzmann equation at a constant relaxation time, on HSE06's bands with spin–orbit coupling, as our own script fitted them to its levels and r²SCAN's", "program": "The DFT code and BoltzTraP2 26.3.1", "known_error": "In our only tests with gaps over 1 eV in r²SCAN, on three oxides and TiCoSb, whose gaps reach 2.2 eV, it fell short of all 14 measured coefficients, typically by a third. Our checks add no k-points between the lines that a note describes, so a value can occasionally be off by several times what they show, above all where many bands cross near an edge, as in a supercell."}, "notes": ["Each mass is that of one parabolic band with as many holes and the same conductivity or Seebeck coefficient.", "The values without an axis are for grains of all orientations side by side.", "While one sign of carrier conducts, the coefficient depends on how the relaxation time changes with energy, and not on its length. The second set of values has scattering in proportion to the density of states, which in doped crystals missed measurements by more, nearly always falling short, and sometimes had the wrong sign.", "The highest power factor is sought among the dopings of 10¹⁷ to 10²¹ per cm³ that give the coefficient the carriers' own sign, and leave the Fermi level within 0.5 eV of the gap.", "Doping only moves the Fermi level in the static crystal's bands, which is crude at 10²¹ per cm³. Phonon drag and polarons are left out, and whether the crystal can be so doped or so heated isn't calculated."], "caution": "The crystal's structure or ground state is in some doubt; see the notes after the results.", "structure": {"cell": {"a": 6.849, "b": 16.289, "c": 4.297}, "sites": [["Sr", "2a", 0, 0, 0], ["Sr", "4g", 0.2883, 0.1985, 0], ["In", "4g", 0.1341, 0.4146, 0], ["P", "4g", 0.2388, 0.5676, 0], ["P", "4g", 0.2453, 0.8339, 0]], "relaxed_in": "r²SCAN+rVV10", "starting_structure": "a calculated one from the Materials Project"}, "values": {"net_doping_per_cm3": [1e+18, 1e+19, 1e+20, 1e+21], "seebeck_coefficient_microvolt_per_K": {"300 K": [460, 271, 117, 41], "600 K": [576, 380, 198, 75], "900 K": [643, 446, 256, 106]}, "seebeck_coefficient_with_scattering_by_density_of_states_microvolt_per_K": {"300 K": [374, 190, 61, 13], "600 K": [488, 293, 120, 23], "900 K": [552, 358, 172, 43]}, "seebeck_coefficient_by_axis_microvolt_per_K": {"a": {"300 K": [520, 327, 140, 45], "600 K": [611, 413, 220, 78], "900 K": [665, 467, 272, 107]}, "b": {"300 K": [462, 271, 111, null], "600 K": [566, 369, 185, null], "900 K": [624, 426, 235, null]}, "c": {"300 K": [442, 253, 107, 48], "600 K": [564, 369, 193, 85], "900 K": [641, 445, 258, 116]}}, "conductivity_over_relaxation_time_1e18_per_ohm_m_s": {"300 K": [0.051, 0.5, 4.6, 30], "600 K": [0.043, 0.43, 4.1, 28], "900 K": [0.037, 0.37, 3.5, 27]}, "conductivity_over_relaxation_time_by_axis_1e18_per_ohm_m_s": {"a": {"300 K": [0.025, 0.27, 3.5, 29], "600 K": [0.032, 0.32, 3.3, 28], "900 K": [0.031, 0.31, 3.1, 26]}, "b": {"300 K": [0.043, 0.42, 3.8, null], "600 K": [0.035, 0.35, 3.2, null], "900 K": [0.028, 0.28, 2.6, null]}, "c": {"300 K": [0.084, 0.81, 6.5, 40], "600 K": [0.063, 0.62, 5.6, 40], "900 K": [0.052, 0.52, 4.9, 38]}}, "undoped_seebeck_coefficient_microvolt_per_K": {"600 K": -475, "900 K": -306}, "undoped_seebeck_coefficient_with_scattering_by_density_of_states_microvolt_per_K": {"600 K": -1024, "900 K": -663}, "undoped_seebeck_coefficient_by_axis_microvolt_per_K": {"a": {"600 K": -484, "900 K": -117}, "b": {"600 K": null, "900 K": null}, "c": {"600 K": -592, "900 K": -479}}, "undoped_conductivity_over_relaxation_time_1e18_per_ohm_m_s": {"600 K": 8e-06, "900 K": 0.0012}, "undoped_conductivity_over_relaxation_time_by_axis_1e18_per_ohm_m_s": {"a": {"600 K": 6.2e-06, "900 K": 0.00083}, "b": {"600 K": 4.7e-06, "900 K": 0.00059}, "c": {"600 K": 1.3e-05, "900 K": 0.0022}}, "undoped_carriers_of_each_sign_per_cm3": {"600 K": 55000000000000.0, "900 K": 1.1e+16}, "fermi_level_below_the_valence_band_top_eV": {"300 K": [-0.07, 0.0, 0.09, 0.3], "600 K": [-0.2, -0.08, 0.06, 0.29], "900 K": [-0.37, -0.19, 0.0, 0.27]}, "conductivity_mass_in_electron_masses": {"300 K": [0.56, 0.57, 0.61, 0.95], "600 K": [0.65, 0.65, 0.7, 0.99], "900 K": [0.76, 0.77, 0.8, 1.1]}, "seebeck_mass_in_electron_masses": {"300 K": [0.77, 0.81, 0.94, 1.4], "600 K": [0.95, 0.96, 1.0, 1.3], "900 K": [1.1, 1.1, 1.1, 1.3]}, "highest_power_factor_over_relaxation_time_1e10_W_per_m_K2_s": {"300 K": 6.3, "600 K": 18, "900 K": 32}, "doping_at_that_power_factor_per_cm3": {"300 K": 9e+19, "600 K": 3e+20, "900 K": 5e+20}, "seebeck_coefficient_at_that_power_factor_microvolt_per_K": {"300 K": 121, "600 K": 124, "900 K": 142}, "gap_of_these_bands_eV": 1.33}, "ground_state": {"method": "r²SCAN+rVV10", "program": "dft", "energy_above_hull_meV_per_atom": 0, "magnetic_order": "none"}, "notes_on_the_results": {"notes": ["The bands are r²SCAN's, corrected by a fit to HSE06's own levels at 35 k-points. Near the edges the fit misses a point that is left out of it by about 7 meV, on average.", "The bands have a gap of 1.33 eV, against a gap of 1.00 eV in r²SCAN with spin–orbit coupling.", "The sums count the calculated bands' states within 1.2 eV of the band edges, with BoltzTraP2's limit on the Fermi function's argument (fd._FD_XMAX) set to 60. For the second set, our script finds the mean squared velocity at each energy in bins of 0.005 meV, on up to eight randomly shifted k-meshes.", "BoltzTraP2 interpolated the bands from 426 k-points that symmetry leaves distinct, and misses further points near the edges by about 2 meV. The crystal's lattice planes lie up to 16.3 Å apart, so each k-point near a band edge was put on a line of 16 across the zone, at right angles to those planes. As a check, the sums were repeated with lines of half as many, and with a Fourier series that is smoother from one line to the next, each time with other random shifts. That changes the given tables of Seebeck coefficients and conductivities by 4% or less, with a coefficient's size taken as at least 86 μV/K and at most 500. Any that it changes by over 5%, or doesn't give, is null, as is an axis's coefficient wherever its conductivity is. So is any mass or power factor that rests on one, or itself changes by over 10%, or whose best doping isn't settled.", "The undoped values hang on the gap, and the coefficient above all on the assumption that electrons and holes have the same relaxation time. At 600 and 900 K they hold only for a perfect crystal, since a real one's defects can outnumber so few carriers. At 300 K so few carriers cross the gap that they aren't given.", "The remaining notes are on the crystal's structure and ground state.", "Learned potentials relaxed some other structures of this formula and put them higher, and DFT didn't calculate them, so one may still be lower.", "At its size, the gap in r²SCAN+rVV10 is typically 20 to 40% too narrow, by our tests, and can be under half the real one."]}, "run_times": {"this_property": ["r²SCAN single point, 2 runs (18 atoms): 14 s (24 k-points) and 25 s (84 k-points) on 4 vCPUs (AMD EPYC).", "r²SCAN single point with band energies (18 atoms, 24 k-points, bands at 44 k-points): 10 s on 16 vCPUs (AMD EPYC).", "r²SCAN single point with band energies (18 atoms, 24 k-points, bands at 4 k-points): 10 s on 4 vCPUs (AMD EPYC).", "r²SCAN+SOC single point with band energies, 11 runs (18 atoms, 24 k-points): from 15 s (bands at 4 k-points) to 3.8 min (bands at 92 k-points) on 16 vCPUs, summing to 11 min.", "Gaussian-process model of a hybrid's correction to the bands, 3 runs: 2 to 3 s each on 4 vCPUs (AMD EPYC), summing to 7 s.", "HSE06+SOC single point with band energies, 2 runs (18 atoms, 8 k-points, light settings): 3.0 min (bands at 12 k-points) and 4.4 min (bands at 18 k-points) on 32 vCPUs (AMD EPYC).", "BoltzTraP2, band interpolation and Boltzmann transport, 3 runs (18 atoms, 14 bands): from 13 s to 22 s (both of those: 426 irreducible k-points) on 4 vCPUs (AMD EPYC), summing to 50 s.", "Together these used 7.1 vCPU-hours."]}}